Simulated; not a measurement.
{"formula": "Hf3Co4Zn", "space_group": "R-3m", "property": "electric field gradients and quadrupole couplings", "method": {"name": "r²SCAN", "program": "dft", "known_error": "In our tests on 74 crystals, none a known magnet or with a U, 83 quadrupole couplings lay typically 10% from the measured ones, but small ones can be far off, and in four salts with nearly degenerate d orbitals Fe's Mössbauer splittings were mostly 1.6 to 3 times too large."}, "notes": ["The gradients are for atoms at rest. Vzz is the tensor's principal value of largest size. A coupling is the size of eQVzz/h, for the isotope's tabulated quadrupole moment Q (Stone, IAEA, INDC(NDS)-0833, 2021). A site's number counts its element's sites in the structure's order.", "Spin–orbit coupling is left out, which can move the gradients at and beside Hf. In our tests it moved some heavy elements' by next to nothing, and Bi's in Bi₂Se₃ by over half.", "The gradients are those of the magnetic state, whose order, uneven filling of the orbitals or slight distortion can give a site a gradient or an asymmetry that the structure's symmetry forbids. Where it makes a site's atoms differ, the largest is given. An NQR line leaves out the hyperfine field of that order, which would split it.", "The remaining notes are on the crystal's structure and ground state.", "r²SCAN puts the magnetic metals Cr, Fe and Co too low in energy beside many of their compounds, so one that has been made can seem unstable, most of all where that element is among its competing phases.", "r²SCAN can give a metal moments that are too large, or that the real one lacks, and can choose the wrong order."], "caution": "Some of these results are doubtful; see the notes after them.", "values": {"sites": {"Hf1": {"Vzz_1e21_V_per_m2": -3.05, "asymmetry": 0.0, "isotope": "177Hf", "quadrupole_coupling_size_MHz": 249, "highest_NQR_line_MHz": 53.3}, "Hf2": {"Vzz_1e21_V_per_m2": 2.0, "asymmetry": 0.0, "isotope": "177Hf", "quadrupole_coupling_size_MHz": 163, "highest_NQR_line_MHz": 34.9}, "Co1": {"Vzz_1e21_V_per_m2": 2.53, "asymmetry": 0.0, "Vzz_axis": "along c (towards a neighbouring Hf)", "isotope": "59Co", "quadrupole_coupling_size_MHz": 25.7, "highest_NQR_line_MHz": 5.5}, "Co2": {"Vzz_1e21_V_per_m2": -0.69, "asymmetry": 0.0, "Vzz_axis": "along c (along its bonds to Hf and Zn)", "isotope": "59Co", "quadrupole_coupling_size_MHz": 6.99, "highest_NQR_line_MHz": 1.5}, "Zn": {"Vzz_1e21_V_per_m2": 0.93, "asymmetry": 0.0, "isotope": "67Zn", "quadrupole_coupling_size_MHz": 2.74, "highest_NQR_line_MHz": 0.821}}}, "structure": {"cell": {"a": 4.349, "c": 21.427}, "sites": [["Hf", "3a", 0, 0, 0], ["Hf", "6c", 0, 0, 0.2432], ["Co", "6c", 0, 0, 0.1225], ["Co", "6c", 0, 0, 0.3739], ["Zn", "3b", 0, 0, 0.5]], "relaxed_in": "r²SCAN", "starting_structure": "a calculated one from the Alexandria database"}, "ground_state": {"method": "r²SCAN", "program": "dft", "energy_above_hull_meV_per_atom": 6, "magnetic_order": "ferromagnetic"}, "notes_on_the_results": {"notes": ["By Löwdin's projections, Co1's d orbitals hold 7.94 electrons, and dxy + dx²−y² − (dxz + dyz)/2 − dz² is +0.08, with z along the axis of Vzz; Co2's d orbitals hold 7.85 electrons, and dxy + dx²−y² − (dxz + dyz)/2 − dz² is −0.03, with z along the axis of Vzz. These counts move charge from anions to cations, so they compare only between sites with like neighbours, and to about 0.03 electron. A positive imbalance makes Vzz more positive, but uneven p orbitals, which aren't counted, often outweigh it.", "At Hf1, Hf2 and Zn, a coarser mesh of k-points may change the gradient by up to a quarter, or by 0.04 × 10²¹ V/m² where it is small."]}, "run_times": {"this_property": ["r²SCAN single point with electric field gradients, 2 runs (8 atoms, spin-polarised): 77 s (1,728 k-points) and 2.1 min (4,000 k-points) on 16 vCPUs (AMD EPYC).", "r²SCAN single point (8 atoms, 864 k-points, spin-polarised): 46 s on 16 vCPUs (AMD EPYC).", "Together these used 67 vCPU-minutes."]}}